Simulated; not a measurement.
{"formula": "SrCaCuZn", "space_group": "R3m", "property": "one free layer's structure and bands, and the energy to peel it off the crystal", "method": {"name": "r²SCAN+rVV10", "program": "dft", "known_error": "In our tests its exfoliation energies lay within the wide scatter of measurements for three crystals and 35% under the one measurement for a fourth, and of gapless layers only graphene has been compared, whose work function it put 0.3 eV too low."}, "notes": ["The layer is polar, so its work functions are for its lower face and then its upper one, by the heights in its structure.", "The layer's values leave out spin–orbit coupling.", "The layer was relaxed with about 14 Å of vacuum between its images, keeping its symmetry, and wasn't tested for distortions or unstable vibrations. Its cell is converged to about 0.3% by its stress, with any steps made between relaxations in fixed cells.", "The space group and the ground state are the bulk crystal's, as are the sizes of the errors in the later notes, though their warnings about the method hold for the layer too."], "caution": "Some of these results are doubtful; see the notes after them.", "structure": {"free_layer": {"layer_group_in_its_standard_setting": "p3m1", "cell": {"a": 4.298, "b": 4.298, "gamma": 120.0}, "columns": ["element", "x", "y", "height_Å"], "atoms": [["Sr", 0.0, 0.0, -1.921], ["Ca", 0.0, 0.0, 1.921], ["Cu", 0.3333, 0.6667, 0.154], ["Zn", 0.6667, 0.3333, 0.142]], "relaxed_in": "r²SCAN+rVV10"}, "bulk_crystal": {"cell": {"a": 4.278, "c": 22.488}, "sites": [["Sr", "3a", 0, 0, 0], ["Ca", "3a", 0, 0, 0.176], ["Cu", "3a", 0, 0, 0.4274], ["Zn", "3a", 0, 0, 0.7609]], "relaxed_in": "r²SCAN+rVV10", "starting_structure": "a calculated one from the Alexandria database"}}, "values": {"exfoliation_energy_meV_per_Å2": 45.3, "exfoliation_energy_meV_per_atom": 179, "exfoliation_energy_from_a_better_stacking_meV_per_Å2": 45.8, "layer_band_gap_eV": 0.0, "layer_states_at_fermi_level_per_eV_per_atom": 0.77, "layer_work_function_eV": [3.07, 2.96], "layer_step_in_vacuum_level_eV": 0.11, "layer_magnetic_order": "none", "layer_thickness_between_outermost_nuclei_Å": 3.84, "layer_strain_when_freed_percent": 0.5, "layer_spacing_in_the_crystal_Å": 7.5, "shortest_contact_between_layers_Å": 4.32}, "ground_state": {"method": "r²SCAN+rVV10", "program": "dft", "energy_above_hull_meV_per_atom": 22, "magnetic_order": "none"}, "notes_on_the_results": {"notes": ["Those differ slightly, which adds to the error of any difference between the runs, and can by itself fail a check.", "By an estimate from runs of rigid layers, the crystal would gain 0.4 meV/Å² by sliding its layers to another stacking.", "The shortest contact between the crystal's layers is Sr–Ca, which may be partly a chemical bond, unlike those in the van der Waals crystals of our tests."]}, "run_times": {"this_property": ["r²SCAN+rVV10 single point, 3 runs (4 atoms, 1,521 k-points): 36 to 42 s each on 4 vCPUs (AMD EPYC), summing to 1.9 min.", "r²SCAN+rVV10 single point (4 atoms, 1,521 k-points): 24 s on 16 vCPUs (AMD EPYC).", "r²SCAN+rVV10 single point, 4 runs (4 atoms, 169 k-points, cell with vacuum): from 20 s to 68 s (spin-polarised) on 4 vCPUs (AMD EPYC), summing to 2.7 min.", "r²SCAN+rVV10 relaxation in a fixed cell, 3 runs (4 atoms, 169 k-points, cell with vacuum, 3 steps): 55 to 60 s each on 4 vCPUs (AMD EPYC), summing to 2.9 min.", "r²SCAN+rVV10 single point with band energies (4 atoms, 169 k-points, bands at 111 k-points, cell with vacuum): 43 s on 4 vCPUs (AMD EPYC).", "Together these used 39 vCPU-minutes."]}}